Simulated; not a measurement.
{"film": "amorphous In–Zn oxide (In:Zn = 5:1)", "defect": "one added H", "method": "Plane-wave PAW DFT in VASP 6.6.1, with the potentials In_d, Ga_d_GW, Zn, O and H, at 450 eV, in a periodic amorphous cell of about 72 metal atoms, made self-consistent at the one k-point (¼, ¼, ¼). Each run begins with a rough one in PBEsol, which in a charged cell gives a BRMIX warning, as it starts from neutral atoms. Every run is a single point at a structure that r²SCAN relaxed in our DFT code, in a cell that a learned potential had quenched. A defect's structure is a minimum from a search about one site. It needn't be the lowest there, nor its charge the stable one. The cell has one defect for about 100 O, and a uniform background cancels any charge. Its O are matched to the perfect film's by the least movement, which also names any vacant site, and a distance from the defect is from the nearest of that site and its H. r²SCAN and LAK are meta-GGAs, and HSE06 is a screened hybrid. A shift is a core electron's binding energy, as XPS sees it, less its element's mean in the perfect cell. An initial-state shift has no hole, and is that of the depth of r²SCAN's 1s level, for the metals too. A shift with the hole comes from the cost in total energy of taking an electron from one atom's O 1s, In 3d, Ga 2p or Zn 2p shell and out of the cell, while the valence electrons relax, without spin, and the atoms and the other core electrons are held. That cost less the 1s level's depth is set against its mean over eight O, or two atoms of that metal, drawn at random from the perfect cell, and the difference is added to the initial-state shift. A defect's cell is aligned with the perfect one on the levels of the half of the atoms that lie furthest from the defect. The atoms described are any hydroxyl's O, the nearest metal to any H on metal and, where electrons are trapped, the nearby metal or pair of metals whose spheres gain most s electrons in r²SCAN. Beside an H, those must also match the metals that hold the electrons in our DFT code. If that leaves no O or no metal, the most changed one is added, which is that within 4 Å whose 1s level the defect moves most, up or down. In, Ga and Zn count as bonded to O within 2.65, 2.35 and 2.5 Å, and to H within 2.45, 2.2 and 2.25, and H to O within 1.3.", "film's_making": "The film is modelled by 7 cubic, periodic and stoichiometric cells of 174 atoms, with no surface and no hydrogen of their own. A learned potential cooled each from a melt, at 30 K/ps from 1,900 to 700 K, at no pressure. Most compositions were cooled more slowly, but those like this one then tend to crystallise. 1 more of this film's cells was dropped for beginning to crystallise. r²SCAN relaxed the cells to zero pressure, though a cube keeps a shear stress of about 1 GPa, and aged them: it put a vacancy (neutral, and +2) or a proton at each O, or a hydride beside each metal atom, relaxed, undid that and relaxed again, and kept any form that was over 0.04 eV lower with no O–O or metal–metal bond. A wider search can still find lower ones. A sputtered or ALD film isn't made so, and its structure may differ.", "known_errors": "An initial-state shift can have the wrong sign beside a defect: in our first 450 or so defects, r²SCAN's hole added 0.4 to 1.0 eV at a hydroxyl, and took 0.3 to 1.0 eV from a metal with trapped electrons, 0.2 ± 0.1 from a hydride's metal and 0.1 ± 0.2 from an O beside a vacancy. Beside a charged defect that was alone, with no free carriers, the shifts would be roughly 0.2 eV higher for each positive charge and lower for each negative one, which can be 100% of them, and that isn't added. The few drawn atoms leave the zero of the shifts with a hole unsure by about 0.04 eV, or 8% of a shift of 0.5 eV. In five defects' cells, a cutoff of 600 eV or four k-points moved r²SCAN's shifts by at most 0.01 eV, or 2% of their mean size. Between gases, such shifts were within about 5% of those of PySCF with all electrons, though each metal had only two or three gases. No larger cell was tried, and no second code has repeated a film.", "lab_check": "Against hydroxyls' measured O 1s shifts in eight crystalline hydroxides and oxyhydroxides, r²SCAN's were 14% (0.16 eV) off on average, mostly too small, which passes our bar of 25%. LAK's and HSE06's were 12% off. In amorphous InGaZnO₄, ZnGa₂O₄ and ZnAl₂O₄, seven separations of O 1s from a metal's line, less the same in that metal's own oxide, were 92% (0.23 eV) off in r²SCAN, which misses that bar, though the sources themselves scatter by 0.1 to 0.3 eV. The shifts of metal–metal bonds in GaSe and InSe had the right sign and were 33% too small, but are too few for a test. No shift at a vacancy or a hydride was checked.", "series": "XPS shifts: added H atoms in amorphous In–Zn oxide (In:Zn = 5:1)", "cell": {"name": "cell 2, site 81", "atoms_with_no_defect": "In60 Zn12 O102", "side_Å": 13.31, "film's_density_g/cm³": 6.63}, "charge": "−1", "hydrogen_is": "a hydroxyl", "atoms_within_4_Å_of_the_defect_or_described_below,_by_their_numbers_in_this_cell,_xyz_in_Å": "H 174: 0.00 0.00 0.00; O 169: 0.10 -0.93 0.28; O 132: -1.68 0.84 1.25; O 81: 0.96 2.03 0.25; O 141: -1.06 0.38 -1.96; In 24: -0.30 -1.85 -1.57; In 57: 0.17 1.55 2.15; In 10: -1.85 -1.24 1.44; O 93: 2.55 -0.75 -0.37; In 4: 1.92 -1.14 1.55; In 47: -2.27 1.61 -0.57; In 30: 2.37 1.17 -1.07; O 99: 0.60 -0.31 2.91; O 125: -2.28 -1.78 -0.81; O 120: 1.36 1.85 -2.75; Zn 61: -2.75 -0.62 -2.46; O 98: 0.68 -1.75 -3.42; O 97: -1.43 3.25 -1.75; O 159: 0.86 -3.63 -1.36; In 2: -0.66 1.95 -3.42; In 7: -0.56 -3.55 2.43", "about_this_form": ["In r²SCAN this form's highest filled level lies over the conduction edge or within 0.3 eV of it, so in a larger cell the band may take its electrons.", "Its H is bonded as at charge +1, and metals nearby trap the two further electrons. Except in Ga-rich films with no In, such forms nearly always lie over their site's form at +1 in HSE06, even with the Fermi level at the conduction edge."], "atoms": [{"line": "O 1s of atom 169", "is": "a hydroxyl's O", "neighbours_(and_how_many_O_each_metal_has)": "In at 2.10 Å (5 O), In at 2.23 Å (5 O), In at 2.30 Å (5 O); H at 0.974 Å", "from_the_defect_Å": 0.97, "in_the_perfect_film": "In at 2.09 Å (5 O), In at 2.13 Å (5 O), In at 2.20 Å (6 O), In at 2.28 Å (5 O)", "moved_from_there_Å": 1.33, "initial-state_shift_in_r²SCAN_eV": 0.65, "of_which_the_change_from_the_perfect_film_eV": 0.6, "shift_with_the_hole_eV": {"r²SCAN": 1.37, "LAK": 1.46, "HSE06": 1.31}}, {"line": "In 3d of atom 10", "is": "a metal with a share of the trapped electrons", "neighbours": "O at 2.09, 2.24, 2.30, 2.35 and 2.61 Å; nearest metal In at 2.83 Å", "from_the_defect_Å": 2.66, "in_the_perfect_film": "O at 2.03, 2.09, 2.15, 2.27 and 2.29 Å; nearest metal In at 3.11 Å", "moved_from_there_Å": 0.46, "s_electrons_gained_in_r²SCAN": 0.11, "initial-state_shift_in_r²SCAN_eV": 0.35, "of_which_the_change_from_the_perfect_film_eV": 0.1, "shift_with_the_hole_eV": {"r²SCAN": -0.43, "LAK": -0.46, "HSE06": -0.55}}, {"line": "In 3d of atom 7", "is": "a metal with a share of the trapped electrons", "neighbours": "O at 2.10, 2.13, 2.17 and 2.28 Å; nearest metal In at 2.83 Å", "from_the_defect_Å": 4.34, "in_the_perfect_film": "O at 2.05, 2.11, 2.11, 2.13 and 2.19 Å; nearest metal In at 3.11 Å", "moved_from_there_Å": 0.31, "s_electrons_gained_in_r²SCAN": 0.1, "initial-state_shift_in_r²SCAN_eV": 0.05, "of_which_the_change_from_the_perfect_film_eV": -0.17, "shift_with_the_hole_eV": {"r²SCAN": -0.69, "LAK": -0.77, "HSE06": -0.8}}], "other_atoms_within_4_Å": {"columns": "the atom (and its neighbours), its distance from the defect in Å, its initial-state shift in r²SCAN, and the change in that from the perfect film, in eV", "rows": ["O 132 (In3) 2.25 -0.22 -0.17", "O 81 (In3) 2.26 -0.08 -0.17", "O 141 (In3Zn) 2.26 -0.47 0.02", "In 24 (5 O, was 6 O) 2.44 0.35 0.24", "In 57 (5 O) 2.66 -0.11 0.02", "O 93 (In3, was In4) 2.68 -0.33 -0.95", "In 4 (5 O) 2.72 -0.19 -0.30", "In 47 (5 O) 2.84 0.19 0.13", "In 30 (5 O) 2.85 -0.16 -0.18", "O 99 (In3) 2.99 -0.20 -0.21", "O 125 (In3Zn, was In2Zn) 3.00 -0.03 0.63", "O 120 (In3Zn) 3.58 0.20 0.06", "Zn 61 (4 O) 3.74 0.03 0.37", "O 98 (In3Zn) 3.90 0.26 0.21", "O 97 (In4) 3.95 0.18 0.10", "O 159 (In3) 3.97 -0.10 0.24", "In 2 (6 O) 4.00 -0.34 0.03"]}, "initial-state_shifts_in_r²SCAN_of_the_cell's_101_O_other_than_a_hydroxyl's": {"mean_change_from_the_perfect_film_of_the_10_within_4_Å_eV": -0.02, "greatest_eV": {"here": 0.62, "at_the_same_sites_in_the_perfect_film": 0.62}, "number_over_+0.8_eV": {"here": 0, "at_the_same_sites_in_the_perfect_film": 0}}, "rough_addition_to_the_shifts_beside_the_defect_if_it_were_alone,_with_no_background_or_free_carriers,_as_a_point_charge_in_the_film's_calculated_static_permittivity_eV": -0.17, "mean_seconds_for_one_hole_on_16_vCPUs,_with_the_last_two_starting_from_r²SCAN's_orbitals": {"the start in PBEsol": 179, "r²SCAN": 248, "LAK": 388, "HSE06": 2088}, "run_times": ["r²SCAN ground state, with core levels and field gradients, in VASP, 2 runs (174 to 175 atoms): 627 to 706 s each on 16 vCPUs (AMD EPYC).", "single points with a core hole in r²SCAN, then LAK, then HSE06, in VASP, 3 runs (175 atoms): 2,519 to 3,198 s each on 16 vCPUs (AMD EPYC, Intel Xeon).", "LAK ground state, with core levels and field gradients, in VASP (175 atoms): 834 s on 16 vCPUs (AMD EPYC).", "HSE06 ground state, with core levels and field gradients, in VASP (175 atoms): 2,661 s on 16 vCPUs (Intel Xeon)."]}